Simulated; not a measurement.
{"formula": "Li2Mo2O5(SeO3)2", "space_group": "Pmn2_1", "property": "relaxed structure and ground state", "method": {"name": "r²SCAN+D3", "program": "dft", "in_general": "The crystal is relaxed with density functional theory in a plane-wave PAW code, using r²SCAN+D3, with spin. That is r²SCAN, a meta-GGA functional, with the D3(BJ) correction for dispersion forces. DFT starts from a learned potential's guess (PET-MAD or PET-OMat) where that lies near the starting structure, and from the starting structure too where the guess goes far. A few collinear magnetic orders are tried wherever a moment survives, and the relaxation keeps the starting symmetry unless such an order lowers it. All this is at 0 K, for perfectly ordered crystals, without zero-point energy, spin–orbit coupling or a Hubbard U. D3 adds an attraction between pairs of atoms, whose strength goes by their elements and their numbers of neighbours. It is used with Becke–Johnson damping and without its three-body term. D4 has one, but its pair terms differ too, since they depend on charges and have other fitted numbers. In the binding between layers, chains or molecules, that difference outweighed the triples in about half of 38 crystals that we compared. For some elements the pairs' strength can change abruptly with the number of neighbours, which put steps of up to 75 meV per atom in the energies of their measured crystals as we scaled the cells. Such steps turned up with Cr, Mn, Fe, Co, Ni, Ge, Mo, Tc, Ru, Pd, In, Sn, W, Re, Tl and Pb, though seldom with some of them."}, "notes": ["The dispersion term of r²SCAN+D3 can change abruptly with an atom's number of neighbours. As we scaled measured crystals' cells, this put steps of up to 13 meV per atom in the energies of some with Mo. We didn't check this crystal or its elements' references for such a step. One could make its cell and energy wrong."], "values": {"volume_Å3_per_atom": 12.79, "density_g_per_cm3": 4.12, "formation_energy_eV_per_atom": -1.734, "band_gap_eV": 2.69, "least_direct_gap_eV": 2.72, "magnetic_order": "none"}, "structure": {"cell": {"a": 8.246, "b": 16.559, "c": 19.109}, "sites": [["Li", "2a", 0, 0.0031, 0], ["Li", "2a", 0, 0.015, 0.4852], ["Li", "2a", 0, 0.4934, 0.2524], ["Li", "2a", 0, 0.4985, 0.7319], ["Li", "4b", 0.2245, 0.3398, 0.4947], ["Li", "4b", 0.2257, 0.1664, 0.2418], ["Li", "4b", 0.2319, 0.6732, 0.4854], ["Li", "4b", 0.2326, 0.8378, 0.2447], ["Mo", "4b", 0.2024, 0.8621, 0.57], ["Mo", "4b", 0.2037, 0.8435, 0.0629], ["Mo", "4b", 0.2045, 0.0014, 0.8459], ["Mo", "4b", 0.2052, 0.6477, 0.8159], ["Mo", "4b", 0.2071, 0.4887, 0.0948], ["Mo", "4b", 0.208, 0.3504, 0.8119], ["Se", "2a", 0, 0.0114, 0.221], ["Se", "2a", 0, 0.1723, 0.8807], ["Se", "2a", 0, 0.2353, 0.3901], ["Se", "2a", 0, 0.2636, 0.6399], ["Se", "2a", 0, 0.2686, 0.1134], ["Se", "2a", 0, 0.4664, 0.9259], ["Se", "2a", 0, 0.5184, 0.4668], ["Se", "2a", 0, 0.6578, 0.1259], ["Se", "2a", 0, 0.7041, 0.6742], ["Se", "2a", 0, 0.7827, 0.3679], ["Se", "2a", 0, 0.7995, 0.9194], ["Se", "2a", 0, 0.9837, 0.6778], ["O", "2a", 0, 0.005, 0.7653], ["O", "2a", 0, 0.0068, 0.8973], ["O", "2a", 0, 0.1045, 0.2502], ["O", "2a", 0, 0.1809, 0.6855], ["O", "2a", 0, 0.2685, 0.8483], ["O", "2a", 0, 0.2756, 0.0288], ["O", "2a", 0, 0.3117, 0.4447], ["O", "2a", 0, 0.4012, 0.7898], ["O", "2a", 0, 0.4804, 0.0143], ["O", "2a", 0, 0.4908, 0.1438], ["O", "2a", 0, 0.5986, 0.7864], ["O", "2a", 0, 0.6138, 0.4892], ["O", "2a", 0, 0.7252, 0.8582], ["O", "2a", 0, 0.7538, 0.0947], ["O", "2a", 0, 0.7859, 0.6203], ["O", "2a", 0, 0.8042, 0.2845], ["O", "2a", 0, 0.8913, 0.0321], ["O", "2a", 0, 0.9168, 0.5499], ["O", "4b", 0.155, 0.1975, 0.1329], ["O", "4b", 0.1552, 0.2495, 0.5769], ["O", "4b", 0.1559, 0.2567, 0.3304], ["O", "4b", 0.1568, 0.7277, 0.7289], ["O", "4b", 0.1565, 0.4742, 0.5164], ["O", "4b", 0.1561, 0.6156, 0.0796], ["O", "4b", 0.1579, 0.9643, 0.2677], ["O", "4b", 0.1605, 0.4015, 0.9169], ["O", "4b", 0.1591, 0.712, 0.3775], ["O", "4b", 0.1611, 0.1327, 0.8357], ["O", "4b", 0.1627, 0.9189, 0.6729], ["O", "4b", 0.1632, 0.7701, 0.9695], ["O", "4b", 0.167, 0.9838, 0.4144], ["O", "4b", 0.1664, 0.0909, 0.5234], ["O", "4b", 0.1679, 0.411, 0.2676], ["O", "4b", 0.1687, 0.0645, 0.0412], ["O", "4b", 0.1673, 0.5712, 0.2917], ["O", "4b", 0.171, 0.4924, 0.665], ["O", "4b", 0.2004, 0.8743, 0.1484], ["O", "4b", 0.2026, 0.7913, 0.5045], ["O", "4b", 0.2168, 0.8999, 0.8297], ["O", "4b", 0.2229, 0.6101, 0.8992], ["O", "4b", 0.237, 0.2866, 0.742], ["O", "4b", 0.239, 0.3873, 0.0797]], "relaxed_in": "r²SCAN+D3", "starting_structure": "a measured one from the Crystallography Open Database", "before_relaxation": {"space_group": "Pmn2_1", "cell": {"a": 8.269, "b": 16.655, "c": 19.232}, "sites": [["Li", "2a", 0, 0.0016, 0], ["Li", "2a", 0, 0.0117, 0.4862], ["Li", "2a", 0, 0.4912, 0.2506], ["Li", "2a", 0, 0.4953, 0.7346], ["Li", "4b", 0.216, 0.3392, 0.4954], ["Li", "4b", 0.223, 0.1666, 0.2443], ["Li", "4b", 0.234, 0.6741, 0.4864], ["Li", "4b", 0.235, 0.838, 0.2448], ["Mo", "4b", 0.2011, 0.8625, 0.5733], ["Mo", "4b", 0.2022, 0.8428, 0.0637], ["Mo", "4b", 0.2037, 0.0024, 0.8477], ["Mo", "4b", 0.2042, 0.6478, 0.8172], ["Mo", "4b", 0.2061, 0.4896, 0.0961], ["Mo", "4b", 0.2066, 0.3508, 0.8149], ["Se", "2a", 0, 0.0107, 0.2245], ["Se", "2a", 0, 0.1726, 0.8814], ["Se", "2a", 0, 0.2366, 0.3904], ["Se", "2a", 0, 0.2642, 0.6385], ["Se", "2a", 0, 0.2661, 0.1167], ["Se", "2a", 0, 0.4655, 0.9284], ["Se", "2a", 0, 0.5183, 0.4701], ["Se", "2a", 0, 0.6584, 0.1257], ["Se", "2a", 0, 0.7058, 0.6767], ["Se", "2a", 0, 0.7807, 0.3693], ["Se", "2a", 0, 0.7983, 0.9206], ["Se", "2a", 0, 0.9834, 0.6806], ["O", "2a", 0, 0.0039, 0.7673], ["O", "2a", 0, 0.0078, 0.8986], ["O", "2a", 0, 0.1024, 0.2551], ["O", "2a", 0, 0.1826, 0.6853], ["O", "2a", 0, 0.2693, 0.8493], ["O", "2a", 0, 0.274, 0.0322], ["O", "2a", 0, 0.3126, 0.4442], ["O", "2a", 0, 0.4021, 0.7925], ["O", "2a", 0, 0.4801, 0.0161], ["O", "2a", 0, 0.4916, 0.1455], ["O", "2a", 0, 0.5989, 0.7867], ["O", "2a", 0, 0.613, 0.4939], ["O", "2a", 0, 0.7242, 0.8604], ["O", "2a", 0, 0.7544, 0.0942], ["O", "2a", 0, 0.7878, 0.6239], ["O", "2a", 0, 0.8003, 0.2857], ["O", "2a", 0, 0.8915, 0.0326], ["O", "2a", 0, 0.9177, 0.5523], ["O", "4b", 0.1546, 0.1971, 0.1355], ["O", "4b", 0.1548, 0.2505, 0.578], ["O", "4b", 0.1555, 0.2572, 0.3317], ["O", "4b", 0.1561, 0.7279, 0.7305], ["O", "4b", 0.1567, 0.4736, 0.5182], ["O", "4b", 0.1572, 0.616, 0.0809], ["O", "4b", 0.157, 0.9625, 0.2691], ["O", "4b", 0.159, 0.4019, 0.92], ["O", "4b", 0.1586, 0.7119, 0.3798], ["O", "4b", 0.1604, 0.1331, 0.8372], ["O", "4b", 0.1613, 0.92, 0.6756], ["O", "4b", 0.162, 0.7701, 0.9706], ["O", "4b", 0.1678, 0.9822, 0.4151], ["O", "4b", 0.1704, 0.0925, 0.5247], ["O", "4b", 0.1696, 0.4099, 0.2693], ["O", "4b", 0.1714, 0.065, 0.0435], ["O", "4b", 0.1712, 0.5716, 0.2944], ["O", "4b", 0.172, 0.4907, 0.6656], ["O", "4b", 0.1996, 0.873, 0.1486], ["O", "4b", 0.2009, 0.7931, 0.5076], ["O", "4b", 0.217, 0.902, 0.8334], ["O", "4b", 0.2223, 0.6094, 0.8992], ["O", "4b", 0.2358, 0.2891, 0.7452], ["O", "4b", 0.2369, 0.3889, 0.0828]]}}, "measured": ["The calculation began from the structure of COD 4330274 (Inorganic Chemistry, 2012, doi:10.1021/ic301334c)."], "notes_on_the_results": {"notes": ["Relaxed Li₂Mo₂O₅(SeO₃)₂: space group Pmn2_1, 204 atoms in the primitive cell, 12.79 Å³ per atom, 4.12 g/cm³", "Neighbours: Li1 and Li4 have 4 O at 1.89 to 1.96 Å [LiO₄ tetrahedron, angles 95 to 114°]. Li2 and Li3 have 5 O at 1.97 to 2.08 Å [LiO₅ square pyramid]. Li5, Li6 and Li7 have 6 O at 2.01 to 2.51 Å. Li8 has 6 O (5 at 1.95 to 2.23 and 1 at 2.50 Å). Mo1, Mo2, Mo3 and Mo6 have 6 O (2 at 1.70 to 1.72, 2 at 1.94 to 1.96 and 2 at 2.18 to 2.32 Å, the nearest two 102 to 104° apart) [MoO₆ octahedron, uneven bonds, angles 70 to 104°]. Mo4 and Mo5 have 6 O (2 at 1.70 to 1.72 and 4 at 1.95 to 2.30 Å, the nearest two 103 to 104° apart) [MoO₆ octahedron, uneven bonds, angles 71 to 104°]. Se1, Se2, Se3, Se4, Se5, Se6, Se7, Se8, Se9, Se10, Se11 and Se12 have 3 O at 1.62 to 1.78 Å [SeO₃ trigonal pyramid]. O1, O5, O9, O13, O14 and O15 have 1 Se at 1.70 to 1.71 Å and 2 Mo at 2.27 to 2.32 Å. O2, O8, O10, O11, O17 and O18 have 2 Mo at 1.94 to 1.96 Å and 1 Li at 1.95 to 2.08 Å. O3, O7, O12 and O16 have 1 Se at 1.63 to 1.64 Å and 2 Li at 2.13 to 2.15 Å. O4 and O6 have 1 Se at 1.62 Å and 2 Li at 2.50 to 2.51 Å. O19, O20, O21, O23, O25 and O27 have 1 Se at 1.76 to 1.78 Å, 1 Mo at 1.95 to 1.97 Å (Se–O–Mo 129 to 134°) and 1 Li at 2.22 to 2.33 Å. O22, O24, O26, O28, O29 and O30 have 1 Se at 1.71 to 1.72 Å, 1 Li at 2.01 to 2.14 Å and 1 Mo at 2.16 to 2.21 Å. O31, O32, O33, O34, O35, O36, O37, O38, O39, O40, O41 and O42 have 1 Mo at 1.70 to 1.72 Å and 1 Li at 1.89 to 2.08 Å. The shortest Li–Mo distance is 3.33 Å, Mo–Mo 3.34 Å and Li–Li 3.70 Å.", "Formation energy: −1.734 eV per atom, from bcc Li (space group Im-3m), bcc Mo (space group Im-3m), trigonal Se (space group P3_121) and O₂ molecules.", "Magnetism: no moments survive from a start with parallel spins.", "Band gap (r²SCAN+D3): 2.69 eV, indirect, from Γ to the zone-boundary point k = (0.5, 0.5, 0). The least direct gap is 2.72 eV, at the zone-boundary point k = (0.5, 0.5, 0). Here k is in the reciprocal axes of the conventional cell."]}, "run_times": {"this_calculation": ["The learned potential PET-MAD, first guess at the structure, which DFT may not use (204 atoms): 54 s on 4 vCPUs (Intel Xeon).", "r²SCAN+D3 single point, 2 runs (204 atoms): 2.4 min (16 k-points) and 6.5 min (4 k-points, spin-polarised) on 16 vCPUs.", "r²SCAN+D3 relaxation (204 atoms, 4 k-points, 8 steps): 6.9 min on 16 vCPUs (AMD EPYC).", "r²SCAN+D3 single point with band energies, 2 runs (204 atoms, 4 k-points): 6.5 min (bands at 21 k-points) and 7.1 min (bands at 15 k-points) on 16 vCPUs (AMD EPYC).", "s-dftd3, D3 dispersion energies at several volumes (204 atoms): 2 s on 4 vCPUs (AMD EPYC).", "Together these used 7.9 vCPU-hours."]}}